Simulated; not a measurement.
{"formula": "CsBi", "space_group": "P2_1/c", "property": "Bader charges", "method": {"name": "r²SCAN+rVV10, with Bader's analysis of the density", "program": "our DFT code", "known_error": "In our tests on over 100 crystals, our DFT code's and VASP's mean charges of an element differed by 0.01 e in the median, and by about 0.3 e at most, in perchlorates, where our DFT code's match a calculation with all the electrons."}, "notes": ["A Bader charge is not an oxidation state: in a salt it's usually smaller, and in an alloy it also counts how the atoms share the space.", "Our own script averages the atoms' charges, and gives any maximum of the density on a bond between two like atoms of a non-metal or metalloid to those atoms.", "The values leave out spin–orbit coupling.", "The remaining notes are on the crystal's structure and ground state.", "The ground state's band edges weren't searched for again with spin–orbit coupling, so its gap with that may be too wide. The ground state's two gaps alone don't show whether spin–orbit coupling has inverted the bands.", "Without spin–orbit coupling, the gap in r²SCAN+rVV10 of a compound of Pb, Bi or Po can be far wider than the real one, as it is in PbTe and Bi₂Te₃."], "values": {"mean_charges_e": {"Cs": 0.69, "Bi": -0.69}, "mean_basin_volumes_Å3": {"Cs": 43.0, "Bi": 53.4}}, "structure": {"cell": {"a": 15.297, "b": 7.638, "c": 14.441, "beta": 113.87}, "sites": [["Cs", "4e", 0.1058, 0.1996, 0.4718], ["Cs", "4e", 0.1582, 0.5781, 0.6842], ["Cs", "4e", 0.3458, 0.6226, 0.047], ["Cs", "4e", 0.3808, 0.1428, 0.8684], ["Bi", "4e", 0.0731, 0.7029, 0.3756], ["Bi", "4e", 0.1, 0.0664, 0.7331], ["Bi", "4e", 0.3972, 0.1034, 0.1458], ["Bi", "4e", 0.4326, 0.6625, 0.8146]], "relaxed_in": "r²SCAN+rVV10", "starting_structure": "a calculated one from the Materials Project"}, "ground_state": {"method": "r²SCAN+rVV10", "program": "our DFT code", "energy_above_hull_meV_per_atom": 0, "magnetic_order": "none"}, "run_times": {"this_property": ["Our DFT code, r²SCAN+rVV10 single point with Bader charges (32 atoms, 32 k-points): 55 s on 16 vCPUs (AMD EPYC)."]}}